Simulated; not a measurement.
{"formula": "Y2O2S", "space_group": "P6_3/mmc", "property": "orbital make-up of the electronic states", "method": {"name": "r²SCAN, with Löwdin's projections of the states", "program": "our DFT code", "known_error": "In our tests on 61 crystals, our DFT code and VASP agreed within 0.05 eV on a centre and 1 point on a share nine times in ten, but another choice of orbitals often changes a share by 10 to 60% of itself, and typically moves a centre by 0.1 eV, or by 0.3 for an early metal's d and 0.7 for a metal's p."}, "notes": ["Our DFT code projects the states on free atoms' orbitals, made orthogonal by Löwdin's method, and our own script averages over energy, so counts and shares are approximate.", "A shell's centre is the mean energy of the middle 80% of its filled states, over all its element's atoms, and its marks are the means around their 10% and 90% points. Its count includes its share of the bonds, so a formally empty shell has one too.", "What a shell has below the lowest energy that is counted, as in the 2s bands of N, O and F, is left out, so its count can be short.", "Energies are from the valence-band top, and states are counted down to −12 eV. A shell may have gaps between its marks, so its centre is a mean and needn't be a level. Weight in a distant band can pull a mark far out, and the centre too.", "The shares of the highest filled and the lowest empty state are means over any states that are degenerate with them. Those within 0.3 eV can differ, since a flatter band nearby can outweigh that state.", "The rest of the states lies in shells that aren't named, such as most elements' outer s, or in no orbital, as between the atoms. Most metals' empty p shells aren't projected on, so their neighbours' counts and shares take in part of that weight.", "The d shell of Y is wide enough to take in part of the neighbours' states, so its weight in the filled states can be too high.", "The remaining notes are on the crystal's structure and ground state.", "The gap in r²SCAN is typically 20 to 30% too narrow, by our tests."], "values": {"filled_shells": {"Y 4d": {"electrons_per_atom": 1.4, "centre_eV": -3.01, "lower_mark_eV": -6.6, "upper_mark_eV": -1.3}, "O 2p": {"electrons_per_atom": 4.9, "centre_eV": -2.79, "lower_mark_eV": -3.8, "upper_mark_eV": -1.4}, "S 3p": {"electrons_per_atom": 4.8, "centre_eV": -1.54, "lower_mark_eV": -3.2, "upper_mark_eV": -0.6}}, "shares_within_0.3_eV_of_the_valence_band_top_percent": {"S 3p": 83, "O 2p": 9, "Y 4d": 7, "the rest": 2}, "shares_within_0.3_eV_of_the_conduction_band_bottom_percent": {"Y 4d": 86, "O 2p": 9, "S 3p": 1, "the rest": 5}, "shares_of_the_highest_filled_state_percent": {"S 3p": 87, "O 2p": 9, "Y 4d": 3, "the rest": 1}, "shares_of_the_lowest_empty_state_percent": {"Y 4d": 89, "O 2p": 7, "the rest": 5}}, "structure": {"cell": {"a": 3.78, "c": 13.345}, "sites": [["Y", "4f", "1/3", "2/3", 0.1076], ["O", "4f", "1/3", "2/3", 0.5645], ["S", "2b", 0, 0, 0.25]], "relaxed_in": "r²SCAN", "starting_structure": "a calculated one from the Alexandria database"}, "ground_state": {"method": "r²SCAN", "program": "our DFT code", "energy_above_hull_meV_per_atom": 12, "magnetic_order": "none"}, "notes_on_the_results": {"notes": ["The remaining notes are on the crystal's structure and ground state.", "The crystal lies 12 meV per atom above another structure of this formula, one from the Materials Project in space group P-3m1."]}, "run_times": {"this_property": ["Our DFT code, r²SCAN single point with density of states (10 atoms, 192 k-points, 1,445-point k-mesh for the density of states): 8 s on 16 vCPUs (AMD EPYC)."]}}